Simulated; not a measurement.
{"formula": "NH6AsO4", "space_group": "I-42d", "property": "the elastic constants, and the bulk, shear and Young's moduli", "method": {"name": "small strains, starting from the crystal as relaxed in r²SCAN", "program": "our DFT code", "run_in": "r²SCAN", "as_run": ["Our DFT code strained the relaxed crystal, in r²SCAN."], "in_general": "The cell is strained slightly along each independent direction, its atoms are relaxed, and the elastic constants are read from the stresses, in the ground state's own method and magnetic order. The moduli are Hill's means for a dense polycrystal at 0 K. They say how a perfect crystal gives at first, and nothing of when it yields or breaks. Our DFT code, VASP or ABINIT gives the forces and stresses, and our own scripts fit the constants to them. Outside our DFT code they also relax the atoms, and they correct VASP's stress for its cutoff.", "caveats": ["In the real crystal, the H of each of the shortest hydrogen bonds lies in one of two places at random. Here it lies midway between them."]}, "notes": ["Our DFT code strained the relaxed crystal, in r²SCAN."], "caution": "Some of these results are doubtful; see the notes after them.", "structure": {"cell": {"a": 7.583, "c": 7.797}, "sites": [["N", "4a", 0, 0, 0], ["H", "8d", 0.3452, 0.25, 0.125], ["H", "16e", 0.0194, 0.6104, 0.3245], ["As", "4b", 0, 0, 0.5], ["O", "16e", 0.0916, 0.6604, 0.8718]], "relaxed_in": "r²SCAN", "starting_structure": "a calculated one from the Materials Project"}, "values": {"bulk_modulus_in_GPa": null, "shear_modulus_in_GPa": null, "Young's_modulus_in_GPa": null}, "notes_on_the_results": {"notes": ["Stiffness: a strain of about 1% moves atoms by up to 0.20 Å, and that cell ends about 3 meV per atom below the relaxed crystal. So the crystal is unstable, or only a small barrier keeps it from a lower structure, and there are no reliable elastic constants. Atoms of the site H1 move furthest, one of them roughly along [02−1], under the strain ε₂ = +1%, ε₅ = −1.5% (x along a and y in the plane of a and b).", "A linear fit to the stresses all the same gives, in GPa, C₁₁ = 81.3, C₁₂ = 21.6, C₁₃ = 24.1, C₃₃ = 29.0, C₄₄ = 9.1, C₆₆ = 10.7 (atoms relaxed under strains of about 1%, x along a and y in the plane of a and b). Hill's mean of those gives a bulk modulus of 32.5 GPa and a shear modulus of 12.3 GPa. These numbers may be far off, and don't count as results.", "That fit includes the lower structure's stress, so its numbers aren't this crystal's."]}, "run_times": {"this_calculation": ["Our DFT code, r²SCAN relaxation in a fixed cell for the elastic constants, 4 runs (24 atoms, 5×5×5 k-mesh): from 30 s (6 steps) to 3.0 min (22 steps) on 16 vCPUs, summing to 5.7 min."]}}